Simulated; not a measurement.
{"formula": "MgAgSn", "space_group": "I4/mmm", "property": "plasma frequency and Fermi velocity", "method": {"name": "r²SCAN", "program": "The DFT code and BoltzTraP2 26.3.1", "known_error": "In our tests on 28 metals, its plasma frequencies missed the measured ones by 13% in the median and were mostly too high, most of all in the magnets Fe and FeSn, at 1.7 and 2.6 times the measured."}, "notes": ["BoltzTraP2 interpolated the bands from 2436 irreducible k-points. The sums over the Fermi surface are at 300 K, without spin–orbit coupling. The plasma frequency is Drude's, unscreened. All electrons are taken to have one mean free path λ, which isn't calculated. Correlations that make electrons heavier are left out."], "structure": {"cell": {"a": 3.281, "c": 24.167}, "sites": [["Mg", "4e", 0, 0, 0.1487], ["Ag", "4e", 0, 0, 0.284], ["Sn", "4e", 0, 0, 0.4375]], "relaxed_in": "r²SCAN", "starting_structure": "a calculated one from the Alexandria database"}, "values": {"plasma_frequency_eV": 7.74, "rms_fermi_velocity_1e5_m_per_s": 11.8, "resistivity_times_mean_free_path_1e-16_ohm_m2": 10.6, "lowest_plasma_frequency_eV": 7.06, "highest_plasma_frequency_eV": 8.07, "resistivity_times_mean_free_path_along_best_axis_1e-16_ohm_m2": 9.75, "resistivity_times_mean_free_path_along_worst_axis_1e-16_ohm_m2": 12.6}, "ground_state": {"method": "r²SCAN", "program": "dft", "energy_above_hull_meV_per_atom": 81, "magnetic_order": "none"}, "notes_on_the_results": {"notes": ["The plasma frequency is 8.07 eV in the ab plane and 7.06 along c, with a root mean square of 7.74. On their own k-mesh, these sums have 0.36 states per eV and atom at the Fermi level.", "The resistivity times λ is 9.75 × 10⁻¹⁶ Ω m² in the ab plane and 12.6 along c, with a harmonic mean of 10.6.", "The remaining notes are on the crystal's structure and ground state.", "The crystal lies 81 meV per atom above another structure of this formula, one built by analogy with a form of MgAuSn, in space group F-43m."]}, "run_times": {"this_property": ["r²SCAN single point with band energies, 2 runs (6 atoms, 324 k-points): 26 s (bands at 72 k-points) and 36 s (bands at 157 k-points) on 4 vCPUs (Intel Xeon).", "r²SCAN single point with band energies, 8 runs (6 atoms, 324 k-points): from 9 s (bands at 320 k-points) to 27 s (bands at 1,003 k-points) on 16 vCPUs (Intel Xeon), summing to 2.5 min.", "BoltzTraP2, band interpolation and Boltzmann transport, 5 runs (6 atoms, 4 bands): from 10 s (157 irreducible k-points) to 47 s (2,436 irreducible k-points) on 4 vCPUs (Intel Xeon), summing to 1.9 min.", "Together these used 51 vCPU-minutes."]}}